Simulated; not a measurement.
{"series": "Guests on Cd's site in CdS (P6_3mc)", "what_changes": "the guest", "about": "These values are gathered from the members' own records, and the series may have further members that aren't given here. A pair of members is compared in the methods that have both. The methods disagree on it if two put it in opposite orders, each by more than any stated margin, and it's otherwise too close to tell if one is within that margin. Signs are counted likewise. A percentage is null where the mean size is within the margin. Agreement between methods doesn't show that they're right.", "quantities": [{"quantity": "the donor level, at which it stops being positive, in eV below the conduction-band bottom", "methods_and_checks": ["Each member is one guest atom in a supercell at one k-point, corrected for the cell's size, and usually by a larger cell in r²SCAN, which in narrow gaps has four. With VASP its structures were searched for in PBEsol and relaxed in r²SCAN, with rVV10 where that is named. The hybrids HSE06 and DD-RSH-CAM, in our DFT code, start mainly from those and from each other's, and r²SCAN's levels are set against HSE06's band edges, so the three aren't independent. Spin–orbit coupling is left out. Where an element has several sites, members may be on different ones. A value that isn't settled is left out, and the members' own records have further doubts. On 104 measured levels r²SCAN was 14% of the gap off on average, which passed our mark. It missed on 3d metals on a site and in Ge. On 105 measured levels HSE06 was 13% of the gap off on average, which passed our mark. It missed on 3d metals on a site, on interstitials and in Ge. On 98 measured levels DD-RSH-CAM was 16% of the gap off on average, which passed our mark. It missed on 3d metals on a site, on interstitials, in Ge, on single acceptors, on interstitial hydrogen and on 3d metals. The tests of the method as it's run here weren't blind: the calculation, and our rules for which values count, were refined after results on those cases had been seen, though nothing was fitted to them. In earlier blind tests against measurement, all three passed our mark on hydrogen and missed it on single donors, and r²SCAN passed it on 3d metals and missed it on single acceptors. A level in the gap is never negative, so the tally of signs says nothing here."], "members": [{"member": "Li", "note": "It is (+1/−1) in each method.", "r²SCAN+rVV10": 2.0, "HSE06": 1.85, "DD-RSH-CAM": 2.08}, {"member": "Be", "note": "It is (+2/0) in DD-RSH-CAM. None was found in r²SCAN+rVV10 and HSE06.", "DD-RSH-CAM": 2.5}, {"member": "B", "note": "A hydrogen-like model gives it in each method.", "r²SCAN+rVV10": 0.03, "HSE06": 0.03, "DD-RSH-CAM": 0.03}, {"member": "C", "r²SCAN+rVV10": 0.23, "HSE06": 0.01, "DD-RSH-CAM": 0.15}, {"member": "Na", "note": "It is (+1/−1) in DD-RSH-CAM. It isn't settled in r²SCAN+rVV10 and HSE06.", "DD-RSH-CAM": 2.15}, {"member": "Mg", "note": "It is (+2/0) in DD-RSH-CAM. None was found in r²SCAN+rVV10 and HSE06.", "DD-RSH-CAM": 2.71}, {"member": "Al", "note": "A hydrogen-like model gives it in each method.", "r²SCAN+rVV10": 0.03, "HSE06": 0.03, "DD-RSH-CAM": 0.03}, {"member": "Si", "note": "It is (+2/0) in DD-RSH-CAM. A hydrogen-like model gives it in r²SCAN+rVV10 and HSE06.", "r²SCAN+rVV10": 0.03, "HSE06": 0.03, "DD-RSH-CAM": 0.14}, {"member": "P", "note": "None is counted, though there may be one, in r²SCAN+rVV10. It isn't settled in HSE06 and DD-RSH-CAM."}, {"member": "K", "note": "It is (+1/−1) in DD-RSH-CAM. It isn't settled in r²SCAN+rVV10 and HSE06.", "DD-RSH-CAM": 1.98}, {"member": "Ca", "note": "It is (+2/0) in DD-RSH-CAM. None was found in r²SCAN+rVV10 and HSE06.", "DD-RSH-CAM": 2.77}, {"member": "Sc", "note": "A hydrogen-like model gives it in each method.", "r²SCAN+rVV10": 0.03, "HSE06": 0.03, "DD-RSH-CAM": 0.03}, {"member": "Ti", "r²SCAN+rVV10": 0.24, "HSE06": 0.31, "DD-RSH-CAM": 0.66}, {"member": "V", "r²SCAN+rVV10": 0.31, "HSE06": 0.44, "DD-RSH-CAM": 0.88}, {"member": "Cr", "r²SCAN+rVV10": 1.07, "HSE06": 1.4, "DD-RSH-CAM": 2.01}, {"member": "Mn", "note": "None was found in HSE06 and DD-RSH-CAM. It has no larger supercell.", "r²SCAN+rVV10": 1.96}, {"member": "Fe", "r²SCAN+rVV10": 1.06, "HSE06": 1.49, "DD-RSH-CAM": 1.66}, {"member": "Co", "note": "None was found in HSE06 and DD-RSH-CAM.", "r²SCAN+rVV10": 2.01}, {"member": "Ni", "note": "None was found in HSE06 and DD-RSH-CAM.", "r²SCAN+rVV10": 1.77}, {"member": "Cu", "note": "None is counted, though there may be one, in r²SCAN+rVV10. It isn't settled in HSE06 and DD-RSH-CAM."}, {"member": "Zn", "note": "It is (+2/0) in DD-RSH-CAM. None was found in r²SCAN+rVV10 and HSE06.", "DD-RSH-CAM": 2.65}, {"member": "Ga", "note": "A hydrogen-like model gives it in each method.", "r²SCAN+rVV10": 0.03, "HSE06": 0.03, "DD-RSH-CAM": 0.03}, {"member": "Ge", "note": "It is (+2/0) in HSE06 and DD-RSH-CAM.", "r²SCAN+rVV10": 0.81, "HSE06": 0.73, "DD-RSH-CAM": 0.82}, {"member": "As", "r²SCAN+rVV10": 0.36, "HSE06": 0.3, "DD-RSH-CAM": 0.5}, {"member": "Sr", "note": "None is counted, though there may be one, in each method."}, {"member": "Y", "note": "A hydrogen-like model gives it in each method.", "r²SCAN+rVV10": 0.03, "HSE06": 0.03, "DD-RSH-CAM": 0.03}, {"member": "Mo", "note": "It isn't settled in r²SCAN+rVV10.", "HSE06": 0.33, "DD-RSH-CAM": 0.62}, {"member": "Ru", "r²SCAN+rVV10": 0.95, "HSE06": 1.2, "DD-RSH-CAM": 1.92}, {"member": "Rh", "r²SCAN+rVV10": 1.57, "HSE06": 1.82, "DD-RSH-CAM": 2.42}, {"member": "Pd", "r²SCAN+rVV10": 1.53, "HSE06": 1.73, "DD-RSH-CAM": 2.16}, {"member": "Ag", "note": "None is counted, though there may be one, in r²SCAN+rVV10 and HSE06.", "DD-RSH-CAM": 2.18}, {"member": "In", "note": "A hydrogen-like model gives it in each method.", "r²SCAN+rVV10": 0.03, "HSE06": 0.03, "DD-RSH-CAM": 0.03}, {"member": "Sn", "r²SCAN+rVV10": 0.71, "HSE06": 0.7, "DD-RSH-CAM": 0.82}, {"member": "Sb", "note": "It rests on a trapped carrier's orbital in r²SCAN+rVV10. It isn't settled in HSE06.", "r²SCAN+rVV10": 0.35, "DD-RSH-CAM": 0.33}, {"member": "Ba", "note": "None is counted, though there may be one, in r²SCAN+rVV10 and HSE06.", "DD-RSH-CAM": 2.66}, {"member": "La", "note": "A hydrogen-like model gives it in each method.", "r²SCAN+rVV10": 0.03, "HSE06": 0.03, "DD-RSH-CAM": 0.03}, {"member": "Gd", "note": "A hydrogen-like model gives it in each method. Its 4f electrons are held in the core.", "r²SCAN+rVV10": 0.03, "HSE06": 0.03, "DD-RSH-CAM": 0.03}, {"member": "Er", "note": "A hydrogen-like model gives it in each method. Its 4f electrons are held in the core.", "r²SCAN+rVV10": 0.03, "HSE06": 0.03, "DD-RSH-CAM": 0.03}, {"member": "Hf", "note": "A hydrogen-like model gives it in each method.", "r²SCAN+rVV10": 0.03, "HSE06": 0.03, "DD-RSH-CAM": 0.03}, {"member": "W", "note": "It isn't settled in r²SCAN+rVV10 and HSE06.", "DD-RSH-CAM": 0.05}, {"member": "Re", "r²SCAN+rVV10": 0.16, "HSE06": 0.32, "DD-RSH-CAM": 0.9}, {"member": "Ir", "r²SCAN+rVV10": 1.15, "HSE06": 1.25, "DD-RSH-CAM": 1.69}, {"member": "Pt", "r²SCAN+rVV10": 1.34, "HSE06": 1.43, "DD-RSH-CAM": 1.75}, {"member": "Au", "note": "It is (+2/0) in HSE06 and DD-RSH-CAM. None is counted, though there may be one, in r²SCAN+rVV10.", "HSE06": 2.02, "DD-RSH-CAM": 2.25}, {"member": "Pb", "r²SCAN+rVV10": 1.38, "HSE06": 1.38, "DD-RSH-CAM": 1.53}, {"member": "Bi", "note": "A hydrogen-like model gives it in HSE06. It rests on a trapped carrier's orbital in r²SCAN+rVV10.", "r²SCAN+rVV10": 0.14, "HSE06": 0.03, "DD-RSH-CAM": 0.12}], "agreement": {"margin": 0.05, "all methods": {"on_each_member's_sign": {"agree": 18, "disagree": 0, "too_close_to_tell": 13}, "on_each_pair's_order": {"agree": 348, "disagree": 25, "too_close_to_tell": 90}}, "r²SCAN+rVV10 against DD-RSH-CAM": {"on_each_member's_sign": {"agree": 18, "disagree": 0, "too_close_to_tell": 11}, "on_each_pair's_order": {"agree": 316, "disagree": 21, "too_close_to_tell": 69}, "mean_difference": -0.247, "mean_absolute_difference_as_percent_of_the_mean_size": 32.4, "mean_absolute_difference_in_changes_between_members_as_percent_of_their_mean_size": 38.4}, "HSE06 against DD-RSH-CAM": {"on_each_member's_sign": {"agree": 17, "disagree": 0, "too_close_to_tell": 13}, "on_each_pair's_order": {"agree": 331, "disagree": 12, "too_close_to_tell": 92}, "mean_difference": -0.21, "mean_absolute_difference_as_percent_of_the_mean_size": 24.9, "mean_absolute_difference_in_changes_between_members_as_percent_of_their_mean_size": 25.5}}}, {"quantity": "the acceptor level, at which it turns negative, in eV above the valence-band top", "methods_and_checks": ["Each member is one guest atom in a supercell at one k-point, corrected for the cell's size, and usually by a larger cell in r²SCAN, which in narrow gaps has four. With VASP its structures were searched for in PBEsol and relaxed in r²SCAN, with rVV10 where that is named. The hybrids HSE06 and DD-RSH-CAM, in our DFT code, start mainly from those and from each other's, and r²SCAN's levels are set against HSE06's band edges, so the three aren't independent. Spin–orbit coupling is left out. Where an element has several sites, members may be on different ones. A value that isn't settled is left out, and the members' own records have further doubts. On 104 measured levels r²SCAN was 14% of the gap off on average, which passed our mark. It missed on 3d metals on a site and in Ge. On 105 measured levels HSE06 was 13% of the gap off on average, which passed our mark. It missed on 3d metals on a site, on interstitials and in Ge. On 98 measured levels DD-RSH-CAM was 16% of the gap off on average, which passed our mark. It missed on 3d metals on a site, on interstitials, in Ge, on single acceptors, on interstitial hydrogen and on 3d metals. The tests of the method as it's run here weren't blind: the calculation, and our rules for which values count, were refined after results on those cases had been seen, though nothing was fitted to them. In earlier blind tests against measurement, all three passed our mark on hydrogen and missed it on single donors, and r²SCAN passed it on 3d metals and missed it on single acceptors. A level in the gap is never negative, so the tally of signs says nothing here."], "members": [{"member": "Li", "note": "It is (+1/−1) in each method.", "r²SCAN+rVV10": 0.23, "HSE06": 0.38, "DD-RSH-CAM": 0.73}, {"member": "Be", "note": "None was found in r²SCAN+rVV10 and HSE06. None is counted, though there may be one, in DD-RSH-CAM."}, {"member": "B", "note": "None was found in each method."}, {"member": "C", "note": "None is counted, though there may be one, in each method."}, {"member": "Na", "note": "It is (+1/−1) in DD-RSH-CAM. It rests on a trapped carrier's orbital in r²SCAN+rVV10. It isn't settled in HSE06.", "r²SCAN+rVV10": 0.32, "DD-RSH-CAM": 0.66}, {"member": "Mg", "note": "None was found in r²SCAN+rVV10 and HSE06. None is counted, though there may be one, in DD-RSH-CAM."}, {"member": "Al", "note": "None was found in each method."}, {"member": "Si", "note": "None is counted, though there may be one, in each method."}, {"member": "P", "note": "None is counted, though there may be one, in r²SCAN+rVV10. It isn't settled in HSE06 and DD-RSH-CAM."}, {"member": "K", "note": "It is (+1/−1) in DD-RSH-CAM. It rests on a trapped carrier's orbital in r²SCAN+rVV10. It isn't settled in HSE06.", "r²SCAN+rVV10": 0.65, "DD-RSH-CAM": 0.83}, {"member": "Ca", "note": "None was found in r²SCAN+rVV10 and HSE06. None is counted, though there may be one, in DD-RSH-CAM."}, {"member": "Sc", "note": "None was found in each method."}, {"member": "Ti", "note": "None was found in each method."}, {"member": "V", "note": "None was found in each method."}, {"member": "Cr", "note": "None was found in each method."}, {"member": "Mn", "note": "None was found in each method. It has no larger supercell."}, {"member": "Fe", "note": "None was found in each method."}, {"member": "Co", "note": "None was found in each method."}, {"member": "Ni", "note": "None was found in HSE06 and DD-RSH-CAM.", "r²SCAN+rVV10": 2.17}, {"member": "Cu", "note": "It rests on a trapped carrier's orbital in r²SCAN+rVV10.", "r²SCAN+rVV10": 1.43, "HSE06": 1.03, "DD-RSH-CAM": 2.3}, {"member": "Zn", "note": "None was found in r²SCAN+rVV10 and HSE06. None is counted, though there may be one, in DD-RSH-CAM."}, {"member": "Ga", "note": "None was found in each method."}, {"member": "Ge", "note": "None is counted, though there may be one, in each method."}, {"member": "As", "note": "None was found in r²SCAN+rVV10 and HSE06. None is counted, though there may be one, in DD-RSH-CAM."}, {"member": "Sr", "note": "None is counted, though there may be one, in each method."}, {"member": "Y", "note": "None was found in each method."}, {"member": "Zr", "note": "None is counted, though there may be one, in each method."}, {"member": "Mo", "note": "None was found in HSE06 and DD-RSH-CAM. None is counted, though there may be one, in r²SCAN+rVV10."}, {"member": "Ru", "note": "None was found in HSE06 and DD-RSH-CAM.", "r²SCAN+rVV10": 2.21}, {"member": "Rh", "note": "None was found in r²SCAN+rVV10 and HSE06.", "DD-RSH-CAM": 2.8}, {"member": "Pd", "r²SCAN+rVV10": 1.6, "HSE06": 1.51, "DD-RSH-CAM": 1.88}, {"member": "Ag", "note": "It rests on a trapped carrier's orbital in r²SCAN+rVV10.", "r²SCAN+rVV10": 0.91, "HSE06": 0.57, "DD-RSH-CAM": 0.8}, {"member": "In", "note": "None was found in each method."}, {"member": "Sn", "note": "None is counted, though there may be one, in each method."}, {"member": "Sb", "note": "None is counted, though there may be one, in each method."}, {"member": "Ba", "note": "None is counted, though there may be one, in each method."}, {"member": "La", "note": "None was found in each method."}, {"member": "Ce", "note": "None is counted, though there may be one, in each method."}, {"member": "Gd", "note": "None was found in each method. Its 4f electrons are held in the core."}, {"member": "Er", "note": "None was found in each method. Its 4f electrons are held in the core."}, {"member": "Hf", "note": "None is counted, though there may be one, in each method."}, {"member": "Ta", "note": "None is counted, though there may be one, in each method."}, {"member": "W", "note": "None was found in DD-RSH-CAM. None is counted, though there may be one, in r²SCAN+rVV10 and HSE06."}, {"member": "Re", "note": "None was found in each method."}, {"member": "Ir", "note": "None was found in each method."}, {"member": "Pt", "r²SCAN+rVV10": 1.73, "HSE06": 1.76, "DD-RSH-CAM": 2.19}, {"member": "Au", "note": "It rests on a trapped carrier's orbital in r²SCAN+rVV10.", "r²SCAN+rVV10": 1.09, "HSE06": 0.91, "DD-RSH-CAM": 1.23}, {"member": "Pb", "note": "None is counted, though there may be one, in each method."}, {"member": "Bi", "note": "None is counted, though there may be one, in each method."}], "agreement": {"margin": 0.05, "all methods": {"on_each_member's_sign": {"agree": 8, "disagree": 0}, "on_each_pair's_order": {"agree": 24, "disagree": 3, "too_close_to_tell": 1}}, "DD-RSH-CAM against r²SCAN+rVV10": {"on_each_member's_sign": {"agree": 8, "disagree": 0}, "on_each_pair's_order": {"agree": 24, "disagree": 3, "too_close_to_tell": 1}, "mean_difference": 0.332, "mean_absolute_difference_as_percent_of_the_mean_size": 36.2, "mean_absolute_difference_in_changes_between_members_as_percent_of_their_mean_size": 49.2}, "HSE06 against r²SCAN+rVV10": {"on_each_member's_sign": {"agree": 6, "disagree": 0}, "on_each_pair's_order": {"agree": 15, "disagree": 0}, "mean_difference": -0.138, "mean_absolute_difference_as_percent_of_the_mean_size": 17.0, "mean_absolute_difference_in_changes_between_members_as_percent_of_their_mean_size": 39.9}}}, {"quantity": "formation energy from the elements at 0 K, with the Fermi level in mid-gap, in eV", "methods_and_checks": ["The guest comes from its element at 0 K, and any atom that it replaces returns to its own, so no compound limits their chemical potentials. The Fermi level is in the middle of HSE06's gap, and each method has its own lowest charge there. The elements have r²SCAN's structures and magnetic orders in each method, but for weak moments and moves worth under 0.05 eV, and any change that r²SCAN found in a larger supercell is added in each. Unless it's noted otherwise, the r²SCAN and rev-vdW-DF2 values are VASP's, shifted by our DFT code's difference from it on single points in r²SCAN. The HSE06 value comes from the same code and supercells as its levels, with no dispersion forces. The rev-vdW-DF2 value comes from single points in VASP on r²SCAN's structures and spins, at each charge within 0.5 eV of the lowest in r²SCAN. HSE06's and rev-vdW-DF2's formation energies haven't been checked against measurements."], "members": [{"member": "Li", "r²SCAN+rVV10": -0.24, "HSE06": -0.17, "rev-vdW-DF2": -0.43}, {"member": "Be", "r²SCAN+rVV10": -0.4, "HSE06": -0.41, "rev-vdW-DF2": -0.67}, {"member": "B", "r²SCAN+rVV10": 1.61, "HSE06": 1.52, "rev-vdW-DF2": 1.19}, {"member": "C", "r²SCAN+rVV10": 5.59, "HSE06": 5.5, "rev-vdW-DF2": 5.09}, {"member": "Na", "r²SCAN+rVV10": 0.24, "rev-vdW-DF2": 0.23}, {"member": "Mg", "r²SCAN+rVV10": -1.71, "HSE06": -1.62, "rev-vdW-DF2": -1.74}, {"member": "Al", "r²SCAN+rVV10": -1.53, "HSE06": -1.58, "rev-vdW-DF2": -1.62}, {"member": "Si", "r²SCAN+rVV10": 0.53, "HSE06": 0.38, "rev-vdW-DF2": 0.33}, {"member": "P", "r²SCAN+rVV10": 2.93, "rev-vdW-DF2": 2.44}, {"member": "K", "r²SCAN+rVV10": 0.71, "rev-vdW-DF2": 0.69}, {"member": "Ca", "r²SCAN+rVV10": -2.55, "HSE06": -2.39, "rev-vdW-DF2": -2.48}, {"member": "Sc", "note": "HSE06's value rests on elemental Sc, and a hybrid is poorly suited to a metal with partly filled d bands.", "r²SCAN+rVV10": -3.12, "HSE06": -3.17, "rev-vdW-DF2": -2.97}, {"member": "Ti", "note": "The charge in mid-gap is +2 in r²SCAN+rVV10, +1 in HSE06, +2 in rev-vdW-DF2. HSE06's value rests on elemental Ti, and a hybrid is poorly suited to a metal with partly filled d bands.", "r²SCAN+rVV10": -1.35, "HSE06": -1.71, "rev-vdW-DF2": -1.35}, {"member": "V", "note": "HSE06's value rests on elemental V, and a hybrid is poorly suited to a metal with partly filled d bands.", "r²SCAN+rVV10": -0.57, "HSE06": -1.32, "rev-vdW-DF2": -0.13}, {"member": "Cr", "note": "The charge in mid-gap is +1 in r²SCAN+rVV10, 0 in HSE06, +1 in rev-vdW-DF2. HSE06's value rests on elemental Cr, and a hybrid is poorly suited to a magnetic metal.", "r²SCAN+rVV10": 0.61, "HSE06": 0.13, "rev-vdW-DF2": 0.81}, {"member": "Mn", "note": "HSE06's value rests on elemental Mn, and a hybrid is poorly suited to a magnetic metal. It has no larger supercell.", "r²SCAN+rVV10": -0.66, "HSE06": -1.38, "rev-vdW-DF2": -0.02}, {"member": "Fe", "note": "The charge in mid-gap is +1 in r²SCAN+rVV10, 0 in HSE06, +1 in rev-vdW-DF2. HSE06's value rests on elemental Fe, and a hybrid is poorly suited to a magnetic metal.", "r²SCAN+rVV10": 0.77, "HSE06": -0.13, "rev-vdW-DF2": 0.94}, {"member": "Co", "note": "HSE06's value rests on elemental Co, and a hybrid is poorly suited to a magnetic metal.", "r²SCAN+rVV10": 0.81, "HSE06": -0.28, "rev-vdW-DF2": 1.24}, {"member": "Ni", "note": "HSE06's value rests on elemental Ni, and a hybrid is poorly suited to a magnetic metal.", "r²SCAN+rVV10": 1.25, "HSE06": 0.43, "rev-vdW-DF2": 1.5}, {"member": "Cu", "r²SCAN+rVV10": 1.5}, {"member": "Zn", "r²SCAN+rVV10": -0.27, "HSE06": -0.38, "rev-vdW-DF2": -0.38}, {"member": "Ga", "r²SCAN+rVV10": -0.44, "HSE06": -0.55, "rev-vdW-DF2": -0.52}, {"member": "Ge", "r²SCAN+rVV10": 1.41, "HSE06": 1.24, "rev-vdW-DF2": 1.17}, {"member": "As", "r²SCAN+rVV10": 2.38, "HSE06": 2.44, "rev-vdW-DF2": 1.83}, {"member": "Y", "note": "HSE06's value rests on elemental Y, and a hybrid is poorly suited to a metal with partly filled d bands.", "r²SCAN+rVV10": -3.43, "HSE06": -3.41, "rev-vdW-DF2": -3.18}, {"member": "Zr", "note": "HSE06's value rests on elemental Zr, and a hybrid is poorly suited to a metal with partly filled d bands.", "r²SCAN+rVV10": -2.05, "HSE06": -2.05, "rev-vdW-DF2": -1.88}, {"member": "Mo", "note": "HSE06's value rests on elemental Mo, and a hybrid is poorly suited to a metal with partly filled d bands.", "r²SCAN+rVV10": 1.77, "HSE06": 1.67, "rev-vdW-DF2": 1.91}, {"member": "Ru", "note": "The charge in mid-gap is +1 in r²SCAN+rVV10, 0 in HSE06, +1 in rev-vdW-DF2. HSE06's value rests on elemental Ru, and a hybrid is poorly suited to a metal with partly filled d bands.", "r²SCAN+rVV10": 2.96, "HSE06": 2.4, "rev-vdW-DF2": 2.9}, {"member": "Rh", "note": "HSE06's value rests on elemental Rh, and a hybrid is poorly suited to a metal with partly filled d bands.", "r²SCAN+rVV10": 2.36, "HSE06": 1.73, "rev-vdW-DF2": 2.53}, {"member": "Pd", "note": "HSE06's value rests on elemental Pd, and a hybrid is poorly suited to a metal with partly filled d bands.", "r²SCAN+rVV10": 2.58, "HSE06": 2.24, "rev-vdW-DF2": 2.43}, {"member": "Ag", "r²SCAN+rVV10": 2.1, "HSE06": 1.98, "rev-vdW-DF2": 1.88}, {"member": "In", "r²SCAN+rVV10": -0.38, "HSE06": -0.34, "rev-vdW-DF2": -0.25}, {"member": "Sn", "r²SCAN+rVV10": 0.99, "HSE06": 0.98, "rev-vdW-DF2": 0.9}, {"member": "Sb", "r²SCAN+rVV10": 1.92, "rev-vdW-DF2": 1.55}, {"member": "La", "note": "HSE06's value rests on elemental La, and a hybrid is poorly suited to a metal with partly filled d bands.", "r²SCAN+rVV10": -3.37, "HSE06": -3.28, "rev-vdW-DF2": -3.05}, {"member": "Ce", "r²SCAN+rVV10": -3.11, "rev-vdW-DF2": -2.55}, {"member": "Gd", "note": "The 4f electrons of Gd are held in the core, in the metal too, which may move all these values alike by some tenths of an eV. Its 4f electrons are held in the core.", "r²SCAN+rVV10": -3.32, "HSE06": -3.3, "rev-vdW-DF2": -2.99}, {"member": "Er", "note": "The 4f electrons of Er are held in the core, in the metal too, which may move all these values alike by some tenths of an eV. Its 4f electrons are held in the core.", "r²SCAN+rVV10": -3.33, "HSE06": -3.31, "rev-vdW-DF2": -3.03}, {"member": "Hf", "note": "HSE06's value rests on elemental Hf, and a hybrid is poorly suited to a metal with partly filled d bands.", "r²SCAN+rVV10": -2.02, "HSE06": -2.04, "rev-vdW-DF2": -1.84}, {"member": "Ta", "note": "HSE06's value rests on elemental Ta, and a hybrid is poorly suited to a metal with partly filled d bands.", "r²SCAN+rVV10": 0.65, "HSE06": 0.53, "rev-vdW-DF2": 0.75}, {"member": "W", "note": "HSE06's value rests on elemental W, and a hybrid is poorly suited to a metal with partly filled d bands.", "r²SCAN+rVV10": 2.46, "HSE06": 2.39, "rev-vdW-DF2": 2.49}, {"member": "Re", "note": "HSE06's value rests on elemental Re, and a hybrid is poorly suited to a metal with partly filled d bands.", "r²SCAN+rVV10": 3.47, "HSE06": 3.2, "rev-vdW-DF2": 3.37}, {"member": "Ir", "note": "The charge in mid-gap is 0 in r²SCAN+rVV10, 0 in HSE06, +1 in rev-vdW-DF2. HSE06's value rests on elemental Ir, and a hybrid is poorly suited to a metal with partly filled d bands.", "r²SCAN+rVV10": 3.53, "HSE06": 3.1, "rev-vdW-DF2": 3.44}, {"member": "Pt", "note": "HSE06's value rests on elemental Pt, and a hybrid is poorly suited to a metal with partly filled d bands.", "r²SCAN+rVV10": 3.02, "HSE06": 2.7, "rev-vdW-DF2": 2.89}, {"member": "Au", "r²SCAN+rVV10": 2.7, "HSE06": 2.65, "rev-vdW-DF2": 2.46}, {"member": "Pb", "r²SCAN+rVV10": 1.08, "HSE06": 1.25, "rev-vdW-DF2": 0.99}, {"member": "Bi", "r²SCAN+rVV10": 1.3, "HSE06": 1.44, "rev-vdW-DF2": 1.09}], "agreement": {"margin": 0.1, "all methods": {"on_each_member's_sign": {"agree": 43, "disagree": 2, "too_close_to_tell": 1}, "on_each_pair's_order": {"agree": 934, "disagree": 38, "too_close_to_tell": 63}}, "rev-vdW-DF2 against r²SCAN+rVV10": {"on_each_member's_sign": {"agree": 45, "disagree": 0, "too_close_to_tell": 1}, "on_each_pair's_order": {"agree": 960, "disagree": 18, "too_close_to_tell": 57}, "mean_difference": 0.00174, "mean_absolute_difference_as_percent_of_the_mean_size": 11.7, "mean_absolute_difference_in_changes_between_members_as_percent_of_their_mean_size": 12.3}, "HSE06 against r²SCAN+rVV10": {"on_each_member's_sign": {"agree": 39, "disagree": 2}, "on_each_pair's_order": {"agree": 769, "disagree": 15, "too_close_to_tell": 36}, "mean_difference": -0.198, "mean_absolute_difference_as_percent_of_the_mean_size": 12.9, "mean_absolute_difference_in_changes_between_members_as_percent_of_their_mean_size": 13.1}}}, {"quantity": "its charge with the Fermi level in mid-gap", "methods_and_checks": ["Each member is one guest atom in a supercell at one k-point, corrected for the cell's size, and usually by a larger cell in r²SCAN, which in narrow gaps has four. With VASP its structures were searched for in PBEsol and relaxed in r²SCAN, with rVV10 where that is named. The hybrids HSE06 and DD-RSH-CAM, in our DFT code, start mainly from those and from each other's, and r²SCAN's levels are set against HSE06's band edges, so the three aren't independent. Spin–orbit coupling is left out. Where an element has several sites, members may be on different ones. A value that isn't settled is left out, and the members' own records have further doubts. On 104 measured levels r²SCAN was 14% of the gap off on average, which passed our mark. It missed on 3d metals on a site and in Ge. On 105 measured levels HSE06 was 13% of the gap off on average, which passed our mark. It missed on 3d metals on a site, on interstitials and in Ge. On 98 measured levels DD-RSH-CAM was 16% of the gap off on average, which passed our mark. It missed on 3d metals on a site, on interstitials, in Ge, on single acceptors, on interstitial hydrogen and on 3d metals. The tests of the method as it's run here weren't blind: the calculation, and our rules for which values count, were refined after results on those cases had been seen, though nothing was fitted to them. In earlier blind tests against measurement, all three passed our mark on hydrogen and missed it on single donors, and r²SCAN passed it on 3d metals and missed it on single acceptors. In the tallies, a charge of 0 or two equal charges count as too close to tell."], "members": [{"member": "Li", "r²SCAN+rVV10": -1.0, "HSE06": -1.0, "DD-RSH-CAM": -1.0}, {"member": "Be", "r²SCAN+rVV10": 0.0, "HSE06": 0.0, "DD-RSH-CAM": 0.0}, {"member": "B", "r²SCAN+rVV10": 1.0, "HSE06": 1.0, "DD-RSH-CAM": 1.0}, {"member": "C", "r²SCAN+rVV10": 1.0, "HSE06": 1.0, "DD-RSH-CAM": 1.0}, {"member": "Na", "r²SCAN+rVV10": -1.0, "DD-RSH-CAM": -1.0}, {"member": "Mg", "r²SCAN+rVV10": 0.0, "HSE06": 0.0, "DD-RSH-CAM": 0.0}, {"member": "Al", "r²SCAN+rVV10": 1.0, "HSE06": 1.0, "DD-RSH-CAM": 1.0}, {"member": "Si", "r²SCAN+rVV10": 2.0, "HSE06": 2.0, "DD-RSH-CAM": 2.0}, {"member": "P", "r²SCAN+rVV10": 1.0}, {"member": "K", "r²SCAN+rVV10": -1.0, "DD-RSH-CAM": -1.0}, {"member": "Ca", "r²SCAN+rVV10": 0.0, "HSE06": 0.0, "DD-RSH-CAM": 0.0}, {"member": "Sc", "r²SCAN+rVV10": 1.0, "HSE06": 1.0, "DD-RSH-CAM": 1.0}, {"member": "Ti", "r²SCAN+rVV10": 2.0, "HSE06": 1.0, "DD-RSH-CAM": 1.0}, {"member": "V", "r²SCAN+rVV10": 1.0, "HSE06": 1.0, "DD-RSH-CAM": 1.0}, {"member": "Cr", "r²SCAN+rVV10": 1.0, "HSE06": 0.0, "DD-RSH-CAM": 0.0}, {"member": "Mn", "note": "It has no larger supercell.", "r²SCAN+rVV10": 0.0, "HSE06": 0.0, "DD-RSH-CAM": 0.0}, {"member": "Fe", "r²SCAN+rVV10": 1.0, "HSE06": 0.0, "DD-RSH-CAM": 0.0}, {"member": "Co", "r²SCAN+rVV10": 0.0, "HSE06": 0.0, "DD-RSH-CAM": 0.0}, {"member": "Ni", "r²SCAN+rVV10": 0.0, "HSE06": 0.0, "DD-RSH-CAM": 0.0}, {"member": "Cu", "r²SCAN+rVV10": 0.0}, {"member": "Zn", "r²SCAN+rVV10": 0.0, "HSE06": 0.0, "DD-RSH-CAM": 0.0}, {"member": "Ga", "r²SCAN+rVV10": 1.0, "HSE06": 1.0, "DD-RSH-CAM": 1.0}, {"member": "Ge", "r²SCAN+rVV10": 2.0, "HSE06": 2.0, "DD-RSH-CAM": 2.0}, {"member": "As", "r²SCAN+rVV10": 1.0, "HSE06": 1.0, "DD-RSH-CAM": 1.0}, {"member": "Y", "r²SCAN+rVV10": 1.0, "HSE06": 1.0, "DD-RSH-CAM": 1.0}, {"member": "Zr", "r²SCAN+rVV10": 2.0, "HSE06": 2.0, "DD-RSH-CAM": 2.0}, {"member": "Mo", "r²SCAN+rVV10": 2.0, "HSE06": 2.0, "DD-RSH-CAM": 2.0}, {"member": "Ru", "r²SCAN+rVV10": 1.0, "HSE06": 0.0, "DD-RSH-CAM": 0.0}, {"member": "Rh", "r²SCAN+rVV10": 0.0, "HSE06": 0.0, "DD-RSH-CAM": 0.0}, {"member": "Pd", "r²SCAN+rVV10": 0.0, "HSE06": 0.0, "DD-RSH-CAM": 0.0}, {"member": "Ag", "r²SCAN+rVV10": -1.0, "HSE06": -1.0, "DD-RSH-CAM": -1.0}, {"member": "In", "r²SCAN+rVV10": 1.0, "HSE06": 1.0, "DD-RSH-CAM": 1.0}, {"member": "Sn", "r²SCAN+rVV10": 2.0, "HSE06": 2.0, "DD-RSH-CAM": 2.0}, {"member": "Sb", "r²SCAN+rVV10": 1.0, "DD-RSH-CAM": 1.0}, {"member": "La", "r²SCAN+rVV10": 1.0, "HSE06": 1.0, "DD-RSH-CAM": 1.0}, {"member": "Ce", "r²SCAN+rVV10": 1.0}, {"member": "Gd", "note": "Its 4f electrons are held in the core.", "r²SCAN+rVV10": 1.0, "HSE06": 1.0, "DD-RSH-CAM": 1.0}, {"member": "Er", "note": "Its 4f electrons are held in the core.", "r²SCAN+rVV10": 1.0, "HSE06": 1.0, "DD-RSH-CAM": 1.0}, {"member": "Hf", "r²SCAN+rVV10": 2.0, "HSE06": 2.0, "DD-RSH-CAM": 2.0}, {"member": "Ta", "r²SCAN+rVV10": 2.0, "HSE06": 2.0, "DD-RSH-CAM": 2.0}, {"member": "W", "r²SCAN+rVV10": 2.0, "HSE06": 2.0, "DD-RSH-CAM": 2.0}, {"member": "Re", "r²SCAN+rVV10": 1.0, "HSE06": 1.0, "DD-RSH-CAM": 1.0}, {"member": "Ir", "r²SCAN+rVV10": 0.0, "HSE06": 0.0, "DD-RSH-CAM": 0.0}, {"member": "Pt", "r²SCAN+rVV10": 0.0, "HSE06": 0.0, "DD-RSH-CAM": 0.0}, {"member": "Au", "r²SCAN+rVV10": -1.0, "HSE06": -1.0, "DD-RSH-CAM": -1.0}, {"member": "Pb", "r²SCAN+rVV10": 0.0, "HSE06": 0.0, "DD-RSH-CAM": 0.0}, {"member": "Bi", "r²SCAN+rVV10": 1.0, "HSE06": 1.0, "DD-RSH-CAM": 1.0}], "agreement": {"all methods": {"on_each_member's_sign": {"agree": 29, "disagree": 0, "too_close_to_tell": 15}, "on_each_pair's_order": {"agree": 630, "disagree": 0, "too_close_to_tell": 316}}, "DD-RSH-CAM against r²SCAN+rVV10": {"on_each_member's_sign": {"agree": 29, "disagree": 0, "too_close_to_tell": 15}, "on_each_pair's_order": {"agree": 630, "disagree": 0, "too_close_to_tell": 316}, "mean_difference": -0.0909, "mean_absolute_difference_as_percent_of_the_mean_size": 9.8, "mean_absolute_difference_in_changes_between_members_as_percent_of_their_mean_size": 16.5}, "HSE06 against r²SCAN+rVV10": {"on_each_member's_sign": {"agree": 26, "disagree": 0, "too_close_to_tell": 15}, "on_each_pair's_order": {"agree": 529, "disagree": 0, "too_close_to_tell": 291}, "mean_difference": -0.0976, "mean_absolute_difference_as_percent_of_the_mean_size": 10.5, "mean_absolute_difference_in_changes_between_members_as_percent_of_their_mean_size": 18.7}}}, {"quantity": "the distance from the guest to its nearest atom at that charge, in Å", "methods_and_checks": ["It is VASP's, in the first supercell, after a search in PBEsol, and wasn't checked against measurement. Each functional relaxes from the last one's structure, and stops once it's predicted to gain under 8 meV more (16 in r²SCAN, after its first step), so distances may be a few hundredths of an Å off its own minimum, or still the last one's."], "members": [{"member": "Li", "r²SCAN+rVV10": 2.43}, {"member": "Be", "r²SCAN+rVV10": 2.19}, {"member": "B", "r²SCAN+rVV10": 1.99}, {"member": "C", "r²SCAN+rVV10": 1.76}, {"member": "Na", "r²SCAN+rVV10": 2.63}, {"member": "Mg", "r²SCAN+rVV10": 2.46}, {"member": "Al", "r²SCAN+rVV10": 2.28}, {"member": "Si", "r²SCAN+rVV10": 2.17}, {"member": "P", "r²SCAN+rVV10": 2.23}, {"member": "K", "r²SCAN+rVV10": 2.88}, {"member": "Ca", "r²SCAN+rVV10": 2.66}, {"member": "Sc", "r²SCAN+rVV10": 2.46}, {"member": "Ti", "r²SCAN+rVV10": 2.3}, {"member": "V", "r²SCAN+rVV10": 2.32}, {"member": "Cr", "r²SCAN+rVV10": 2.3}, {"member": "Mn", "note": "It has no larger supercell.", "r²SCAN+rVV10": 2.4}, {"member": "Fe", "r²SCAN+rVV10": 2.29}, {"member": "Co", "r²SCAN+rVV10": 2.31}, {"member": "Ni", "r²SCAN+rVV10": 2.3}, {"member": "Cu", "r²SCAN+rVV10": 2.32}, {"member": "Zn", "r²SCAN+rVV10": 2.36}, {"member": "Ga", "r²SCAN+rVV10": 2.3}, {"member": "Ge", "r²SCAN+rVV10": 2.25}, {"member": "As", "r²SCAN+rVV10": 2.46}, {"member": "Y", "r²SCAN+rVV10": 2.6}, {"member": "Zr", "r²SCAN+rVV10": 2.43}, {"member": "Mo", "r²SCAN+rVV10": 2.32}, {"member": "Ru", "r²SCAN+rVV10": 2.29}, {"member": "Rh", "r²SCAN+rVV10": 2.39}, {"member": "Pd", "r²SCAN+rVV10": 2.41}, {"member": "Ag", "r²SCAN+rVV10": 2.51}, {"member": "In", "r²SCAN+rVV10": 2.46}, {"member": "Sn", "r²SCAN+rVV10": 2.41}, {"member": "Sb", "r²SCAN+rVV10": 2.63}, {"member": "La", "r²SCAN+rVV10": 2.73}, {"member": "Ce", "r²SCAN+rVV10": 2.71}, {"member": "Gd", "note": "Its 4f electrons are held in the core.", "r²SCAN+rVV10": 2.62}, {"member": "Er", "note": "Its 4f electrons are held in the core.", "r²SCAN+rVV10": 2.58}, {"member": "Hf", "r²SCAN+rVV10": 2.41}, {"member": "Ta", "r²SCAN+rVV10": 2.34}, {"member": "W", "r²SCAN+rVV10": 2.3}, {"member": "Re", "r²SCAN+rVV10": 2.3}, {"member": "Ir", "r²SCAN+rVV10": 2.37}, {"member": "Pt", "r²SCAN+rVV10": 2.38}, {"member": "Au", "r²SCAN+rVV10": 2.31}, {"member": "Pb", "r²SCAN+rVV10": 2.77}, {"member": "Bi", "r²SCAN+rVV10": 2.69}]}]}